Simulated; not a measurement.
{"formula": "Ba2MgSn6", "space_group": "P-3m1", "property": "plasma frequency and Fermi velocity", "method": {"name": "r²SCAN", "program": "The DFT code and BoltzTraP2 26.3.1", "known_error": "In our tests on 28 metals, its plasma frequencies missed the measured ones by 13% in the median and were mostly too high, most of all in the magnets Fe and FeSn, at 1.7 and 2.6 times the measured."}, "notes": ["BoltzTraP2 interpolated the bands from 680 irreducible k-points. The sums over the Fermi surface are at 300 K, without spin–orbit coupling. The plasma frequency is Drude's, unscreened. All electrons are taken to have one mean free path λ, which isn't calculated. Correlations that make electrons heavier are left out.", "The remaining notes are on the crystal's structure and ground state.", "r²SCAN puts grey tin, the reference for Sn, about 0.1 eV per atom too far below white tin, the metal (against the real difference in Mehl et al., arXiv:2010.07168). So a metal's formation energy can be about 0.1 eV too high for each Sn atom, as our fit to measured intermetallics also finds, with a wide scatter. That changes its energy above the hull only where elemental Sn is a competing phase."], "structure": {"cell": {"a": 7.053, "c": 6.363}, "sites": [["Ba", "2d", "1/3", "2/3", 0.1586], ["Mg", "1a", 0, 0, 0], ["Sn", "6i", 0.1805, 0.8195, 0.6613]], "relaxed_in": "r²SCAN", "starting_structure": "a calculated one from the Alexandria database"}, "values": {"plasma_frequency_eV": 4.45, "rms_fermi_velocity_1e5_m_per_s": 7.64, "resistivity_times_mean_free_path_1e-16_ohm_m2": 20.8, "lowest_plasma_frequency_eV": 2.55, "highest_plasma_frequency_eV": 5.14, "resistivity_times_mean_free_path_along_best_axis_1e-16_ohm_m2": 15.8, "resistivity_times_mean_free_path_along_worst_axis_1e-16_ohm_m2": 55.8}, "ground_state": {"method": "r²SCAN", "program": "dft", "energy_above_hull_meV_per_atom": 35, "magnetic_order": "none"}, "notes_on_the_results": {"notes": ["The plasma frequency is 5.14 eV in the ab plane and 2.55 along c, with a root mean square of 4.45. On their own k-mesh, these sums have 0.39 states per eV and atom at the Fermi level.", "The resistivity times λ is 15.8 × 10⁻¹⁶ Ω m² in the ab plane and 55.8 along c, with a harmonic mean of 20.8."]}, "run_times": {"this_property": ["r²SCAN single point with band energies, 6 runs (9 atoms, 180 k-points): from 10 s (bands at 51 k-points) to 39 s (bands at 320 k-points) on 4 vCPUs, summing to 2.7 min.", "r²SCAN single point with band energies (9 atoms, 180 k-points, bands at 680 k-points): 25 s on 16 vCPUs (AMD EPYC).", "BoltzTraP2, band interpolation and Boltzmann transport, 4 runs (9 atoms, 5 bands): from 12 s (51 irreducible k-points) to 14 s (680 irreducible k-points) on 4 vCPUs (AMD EPYC), summing to 53 s.", "Together these used 21 vCPU-minutes."]}}